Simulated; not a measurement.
{"material": "amorphous W₇₉Ta₂₁", "family": "amorphous metals", "design": {"base": "W", "second": "Ta", "second_percent": 21, "third": null, "third_percent": 0, "fourth": null, "fourth_percent": 0}, "nominal_atomic_percent": {"Ta": 21.0, "W": 79.0}, "method": "One cell of this glass, which learned potentials quenched from the melt and DFT then relaxed. One cell's values scatter about the glass's. So fast a quench leaves more disorder than a real glass has, and the composition may really crystallise or unmix. VASP then calculated the cells in r²SCAN at one k-point, without spin. A cell counts as relaxed if no force is over 0.15 eV/Å. For the moduli, our DFT code relaxed the atoms of this cell further, to a tolerance of 0.01 eV/Å, in r²SCAN at one k-point, at VASP's volume and with spin treated as in VASP. No atom moved by more than 0.02 Å. Our DFT code then relaxed the atoms again under each of six strains, at ±1%. A cell gives no moduli if an atom then moves by over 0.15 Å. One k-point is coarse for a metal, so a finer mesh could move the moduli either way. The moduli are Voigt's averages, an upper bound. Neighbours are counted within the mean of their solid-angle shells, and their means are over the atoms. The mean bond length is over all those pairs. The check against measurements used each kind of bond's median instead, and not this mean. The formation energy is from the elements' crystals and molecules, whose runs had their own cutoff and k-meshes, with no correction.", "check_against_measurements": {"summary": "Against measurements on amorphous metals, this method's mean error, and its root-mean-square error in a change, were: density 3% high and 9% (31 cases); Young's modulus 9% low and 17% (58 cases, and 2 with no value). Over amorphous materials of all sorts, they were 1% high and 2% for 50 bond lengths, and 1% high and 13% for 53 coordination numbers. No formation energy or thermal conductivity was compared. Magnetisations were compared almost only for alloys rich in Fe, Co and Ni. The spins start parallel, so a dilute alloy can keep a moment here and really be no ferromagnet, as Co₄₅Y₅₅ did, with 0.12 T. Moduli for which DFT relaxed the atoms under strain, as here, weren't compared with measurements. In those that were, a learned potential proposed how the atoms shift, which relaxes them less fully, and so gives stiffer values. So this record's method is probably further below measured moduli, on average, than that comparison shows.", "properties": {"density": {"bar": "missed, with an error in a change of 9%, against a bar of 5.5% and 80% for predicting no change", "least_change_taken_as_resolved": "10%"}, "Young's modulus": {"bar": "unchecked", "least_change_taken_as_resolved": "22%"}}}, "atoms_in_the_cell": {"Ta": 22, "W": 81}, "density_g_per_cm3": 17.963, "youngs_modulus_gpa": 173.35, "mean_coordination": 12.796, "mean_bond_length_angstrom": 2.94, "formation_energy_ev_per_atom": 0.342, "bulk_modulus_gpa": 256.541, "shear_modulus_gpa": 62.474, "failures": [], "structure_from_the_learned_potential": {"cubic_cell_side_angstrom": 12.023, "positions_angstrom": {"Ta": [[10.817, 4.309, 3.092], [8.435, 6.974, 11.549], [3.821, 4.691, 11.817], [8.583, 10.362, 11.943], [4.162, 9.497, 2.882], [7.892, 7.276, 6.509], [2.808, 11.974, 3.151], [5.598, 6.879, 11.269], [4.653, 2.156, 7.319], [6.107, 8.545, 4.566], [9.741, 4.697, 7.54], [5.052, 11.611, 8.402], [3.58, 10.751, 10.663], [4.177, 1.808, 10.52], [2.446, 5.398, 6.868], [2.308, 5.017, 4.039], [1.0, 2.709, 3.503], [10.324, 11.209, 9.767], [0.42, 9.726, 3.058], [3.046, 2.431, 1.427], [5.37, 4.423, 9.354], [0.357, 0.23, 4.679]], "W": [[9.459, 10.627, 7.307], [3.329, 6.352, 9.487], [6.993, 6.813, 8.972], [4.259, 9.666, 6.281], [9.161, 3.644, 0.618], [9.878, 11.056, 2.793], [8.933, 8.813, 9.086], [11.937, 3.047, 0.886], [10.177, 1.729, 3.056], [4.45, 11.979, 0.925], [6.563, 5.737, 4.165], [2.924, 0.197, 6.222], [9.879, 8.547, 1.604], [6.183, 2.679, 4.919], [10.619, 3.937, 10.304], [0.373, 6.225, 8.301], [8.834, 8.119, 3.981], [6.161, 2.673, 0.164], [9.19, 5.44, 4.938], [1.806, 0.64, 11.889], [6.572, 9.383, 10.3], [7.728, 0.728, 3.933], [6.686, 2.016, 9.193], [3.098, 7.577, 0.119], [0.239, 3.378, 8.237], [1.833, 2.692, 6.31], [2.517, 7.969, 7.45], [1.537, 5.167, 1.457], [10.104, 6.468, 9.49], [0.542, 7.854, 0.826], [11.187, 2.622, 5.757], [5.245, 9.402, 0.465], [10.485, 7.429, 6.465], [8.693, 2.924, 5.382], [8.685, 1.542, 10.775], [7.971, 4.306, 10.072], [7.724, 3.431, 2.796], [9.849, 0.386, 5.534], [2.393, 10.462, 8.157], [0.035, 0.145, 7.422], [4.608, 4.468, 5.787], [11.678, 1.482, 10.088], [1.556, 3.128, 11.004], [7.309, 0.787, 6.753], [0.867, 7.46, 5.478], [4.798, 4.087, 2.701], [11.397, 6.953, 3.362], [6.655, 9.588, 7.364], [11.871, 9.127, 8.053], [11.978, 5.026, 5.65], [0.96, 5.719, 10.89], [11.022, 9.822, 5.318], [6.628, 5.136, 0.985], [0.415, 0.408, 2.031], [7.803, 11.511, 9.154], [6.281, 11.993, 11.198], [0.814, 10.907, 10.184], [1.716, 9.925, 5.547], [3.667, 7.281, 4.916], [7.949, 0.937, 1.311], [7.06, 4.142, 7.182], [2.779, 3.806, 8.94], [8.846, 5.991, 2.306], [7.051, 10.494, 2.559], [2.109, 7.655, 2.884], [2.187, 10.102, 0.955], [5.41, 11.738, 5.133], [11.534, 10.43, 0.411], [9.533, 1.815, 8.155], [10.942, 8.446, 10.88], [4.552, 6.684, 2.183], [5.489, 1.371, 2.724], [10.476, 0.834, 0.36], [5.221, 6.843, 6.981], [10.85, 5.882, 0.532], [2.247, 1.062, 8.84], [6.975, 7.886, 1.786], [4.487, 8.66, 9.084], [1.642, 8.424, 10.12], [8.101, 10.338, 5.113], [3.586, 2.192, 4.471]]}}, "structure_relaxed_by_dft": {"cubic_cell_side_angstrom": 12.038, "positions_angstrom": {"Ta": [[10.87, 4.309, 3.082], [8.416, 6.995, 11.537], [3.818, 4.691, 11.864], [8.572, 10.345, 12.022], [4.152, 9.475, 2.864], [7.921, 7.258, 6.561], [2.825, 11.971, 3.223], [5.547, 6.95, 11.297], [4.635, 2.25, 7.354], [6.102, 8.525, 4.571], [9.803, 4.669, 7.53], [5.039, 11.671, 8.421], [3.546, 10.756, 10.668], [4.168, 1.801, 10.548], [2.49, 5.356, 6.872], [2.34, 5.016, 4.015], [1.043, 2.673, 3.501], [10.311, 11.188, 9.796], [0.464, 9.719, 3.077], [3.035, 2.441, 1.415], [5.401, 4.429, 9.425], [0.359, 0.213, 4.718]], "W": [[9.425, 10.645, 7.3], [3.372, 6.392, 9.486], [6.942, 6.849, 8.994], [4.279, 9.76, 6.242], [9.15, 3.622, 0.595], [9.96, 11.069, 2.821], [8.934, 8.835, 9.087], [11.922, 2.998, 0.875], [10.196, 1.737, 3.042], [4.415, 11.971, 0.944], [6.612, 5.766, 4.092], [2.897, 0.246, 6.248], [9.889, 8.491, 1.632], [6.221, 2.735, 4.924], [10.648, 3.939, 10.272], [0.384, 6.24, 8.283], [8.923, 8.082, 4.05], [6.166, 2.676, 0.168], [9.197, 5.453, 4.902], [1.787, 0.638, 11.875], [6.565, 9.408, 10.302], [7.715, 0.693, 3.971], [6.675, 2.0, 9.234], [3.082, 7.568, 0.1], [0.287, 3.423, 8.279], [1.846, 2.721, 6.359], [2.553, 7.98, 7.42], [1.435, 5.163, 1.461], [10.122, 6.479, 9.476], [0.535, 7.863, 0.804], [11.227, 2.627, 5.761], [5.311, 9.414, 0.512], [10.527, 7.391, 6.457], [8.741, 2.947, 5.433], [8.69, 1.558, 10.827], [8.013, 4.297, 10.092], [7.744, 3.388, 2.782], [9.838, 0.42, 5.585], [2.351, 10.479, 8.146], [0.015, 0.272, 7.484], [4.683, 4.547, 5.73], [11.657, 1.451, 10.111], [1.543, 3.133, 11.031], [7.306, 0.916, 6.774], [0.882, 7.46, 5.455], [4.83, 4.077, 2.666], [11.411, 6.944, 3.347], [6.64, 9.633, 7.354], [11.886, 9.149, 8.038], [12.01, 5.026, 5.627], [0.939, 5.74, 10.855], [11.029, 9.846, 5.362], [6.608, 5.14, 0.94], [0.443, 0.383, 2.033], [7.782, 11.531, 9.174], [6.265, 12.003, 11.242], [0.788, 10.874, 10.194], [1.707, 9.919, 5.557], [3.66, 7.288, 4.899], [7.945, 0.921, 1.34], [7.049, 4.19, 7.234], [2.803, 3.829, 9.01], [8.852, 5.938, 2.253], [7.134, 10.403, 2.577], [2.095, 7.578, 2.83], [2.211, 10.089, 0.942], [5.351, 11.95, 5.191], [11.541, 10.427, 0.437], [9.538, 1.822, 8.226], [10.902, 8.445, 10.91], [4.567, 6.689, 2.154], [5.49, 1.387, 2.711], [10.484, 0.777, 0.42], [5.252, 6.912, 6.952], [10.861, 5.864, 0.479], [2.206, 1.05, 8.85], [7.013, 7.838, 1.804], [4.498, 8.721, 9.022], [1.622, 8.365, 10.086], [8.126, 10.35, 5.058], [3.61, 2.228, 4.483]]}}, "run_times": ["melt and quench on the learned potential PET-MAD-S 1.6, 6 runs (97 to 104 atoms): 6,702 to 12,772 s each on 4 vCPUs (AMD EPYC).", "tight r²SCAN relaxation in our DFT code, 5 runs (97 to 103 atoms): 28 to 88 s each on 16 vCPUs (AMD EPYC, Intel Xeon).", "r²SCAN relaxations in our DFT code at a strain of each sign, 23 runs (97 to 103 atoms): 51 to 151 s each on 16 vCPUs (AMD EPYC, Intel Xeon)."]}